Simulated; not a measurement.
{"formula": "Ba10Bi7Sb3O30", "space_group": "P-1", "property": "point defect", "of": {"defect": "Sb vacancy", "site": ["Sb", "2i", 0.1989, 0.9017, 0.6993]}, "method": {"name": "r²SCAN supercell at one k-point, searched from several starting structures in PBEsol, corrected for its size, and set against HSE06's band edges", "program": "VASP 6.6.1, with our DFT code for the band edges and the permittivity, and pydefect 0.10.1 for the correction"}, "notes": ["O₂ is taken as no richer than at 1000 K and 1 bar, and all else is at 0 K."], "caution": "Some of these results are doubtful; see the notes after them.", "values": {"host_band_gap_eV": 1.45, "stable_charges": [3, 1, -1, -3], "further_charges_may_be_stable": true, "transition_levels": [{"charges": "+3/+1", "above_valence_band_eV": 0.06, "below_conduction_band_eV": 1.4}, {"charges": "+1/-1", "above_valence_band_eV": 0.78, "below_conduction_band_eV": 0.67}, {"charges": "-1/-3", "above_valence_band_eV": 0.86, "below_conduction_band_eV": 0.6}], "formation_energy_with_fermi_level_at_valence_band_top_eV": {"+3": 2.66, "+1": 2.77, "-1": 4.33, "-3": 6.04}, "formation_energy_with_fermi_level_in_mid_gap_eV": 3.49, "growth_for_these_energies": {"favours_the_defect": "most", "chemical_potentials_from_elements_at_0_K_eV": {"Sb": -4.41}, "in_equilibrium_with": ["O₂ gas at 1000 K and 1 bar", "solid BaBiO₃ from the Materials Project", "solid Ba₂BiSbO₆ from the Materials Project", "solid Ba₃Bi₂O₇ (structure by analogy)"]}, "opposite_growth": {"chemical_potentials_from_elements_at_0_K_eV": {"Sb": -4.14}, "in_equilibrium_with": ["solid BaBiO₃ from the Materials Project", "solid Ba₂BiSbO₆ from the Materials Project", "solid Ba₂Bi₂O₅ from the Materials Project", "solid BaBi₂O₄ (structure by analogy)"], "adds_to_formation_energy_eV": 0.27}}, "structure": {"cell": {"a": 6.1, "b": 10.535, "c": 13.719, "alpha": 74.85, "beta": 76.59, "gamma": 73.22}, "sites": [["Ba", "2i", 0.0001, 0.25, 0.7437], ["Ba", "2i", 0.204, 0.1497, 0.4513], ["Ba", "2i", 0.2004, 0.6545, 0.945], ["Ba", "2i", 0.3946, 0.0508, 0.1533], ["Ba", "2i", 0.4054, 0.553, 0.6477], ["Bi", "1a", 0, 0, 0], ["Bi", "2i", 0.1951, 0.3995, 0.2023], ["Bi", "2i", 0.3973, 0.8006, 0.4022], ["Bi", "2i", 0.399, 0.3007, 0.8996], ["Sb", "1g", 0, 0.5, 0.5], ["Sb", "2i", 0.1989, 0.9017, 0.6993], ["O", "2i", -0.0101, 0.7774, 0.7216], ["O", "2i", 0.0548, 0.9415, 0.352], ["O", "2i", 0.0799, 0.9306, 0.8433], ["O", "2i", 0.118, 0.4745, 0.3561], ["O", "2i", 0.1486, 0.4739, 0.8412], ["O", "2i", 0.1622, 0.1796, 0.9225], ["O", "2i", 0.1994, 0.6306, 0.4775], ["O", "2i", 0.2741, 0.3312, 0.0514], ["O", "2i", 0.2601, 0.3455, 0.548], ["O", "2i", 0.3183, 0.8732, 0.5558], ["O", "2i", 0.3493, 0.8711, 0.043], ["O", "2i", 0.3711, 0.5729, 0.1238], ["O", "2i", 0.4032, 0.03, 0.6754], ["O", "2i", 0.4523, 0.7458, 0.7496], ["O", "2i", 0.4759, 0.7319, 0.2515]], "relaxed_in": "r²SCAN", "starting_structure": "a guess, made by putting other elements into another crystal's structure, and relaxing or resizing it with learned potentials"}, "ground_state": {"method": "r²SCAN", "program": "our DFT code", "energy_above_hull_meV_per_atom": 2, "magnetic_order": "none"}, "notes_on_the_results": {"notes": ["Charges from +3 to −3 were calculated, in a supercell of 100 atoms whose images lie 10.5 Å apart. There, at one mean-value k-point, away from Γ, VASP relaxed 22 defect structures with PBEsol, and then, with r²SCAN, the best at each charge that the defect held. A relaxation stops, often at its first step in the second functional, once it is predicted to gain under 4 meV more in the first or 8 meV in the second, and that gain is counted. One that runs out of steps may have up to 50 meV left. The size correction (after Kumagai and Oba) uses a static permittivity of 29 to 35 by axis. Of two sites it is on the one that is lowest at a charge of +1, by 0.21 eV in PBEsol. Its other charges were started only there, and on another site its levels may differ.", "Aligned by the mean electrostatic potential, HSE06's valence-band top lies 0.37 eV below r²SCAN's, and its conduction-band bottom 0.11 eV above r²SCAN's, whose gap is 0.97 eV with the supercell's settings. These values leave out spin–orbit coupling, which narrows the ground state's gap by 0.10 eV. Unless it is said below, a deep level stays put while those edges move, so its depth changes by that edge's shift.", "The level (+3/+1) is where those two charges cross, but the charge +2 may be stable between them, since not every starting structure settled in the search for a distortion that traps its electron. The charge of +1 may not be stable at all, since the state at a charge of +2 may lie lower. The level (+1/−1) is where those two charges cross, but the charge 0 may be stable between them, since its electron might trap itself in so polar a crystal, and no distortion that would trap it was calculated. The charge of −1 may not be stable at all, since the state at a charge of 0 may lie lower. The level (−1/−3) is where those two charges cross, but the charge −2 may be stable between them, since its hole might trap itself in so polar a crystal, and no distortion that would trap it was calculated. The charge of −1 may not be stable at all, since the state at a charge of −2 may lie lower.", "At a charge of +1, its 6 nearest O (at first 2.01 Å away) move about 0.3 Å outwards. At a charge of +3, one O atom nearby moves 1.0 Å, and then has 1 O at 1.48 Å, while one other O atom moves 0.5 Å. At a charge of −1, its 6 nearest O (at first 2.01 Å away) move about 0.3 Å outwards. At a charge of −3, its 6 nearest O (at first 2.01 Å away) move about 0.3 Å outwards.", "These energies put the crystal 2 meV per atom above its competing phases of other formulas, which is within the functional's error, so it is taken as level with them, which narrows the chemical potentials' range or fixes them.", "Not every starting structure settled in the search for a distortion that traps an electron at a charge of +3, so a lower state at a charge of +2 may have been missed.", "These further numbers aren't settled. States at a charge of +2, 0 and −2 aren't counted, since a carrier might trap itself more deeply. If they are counted, then by r²SCAN's own states, at +3, +2, +1, 0, −1, −2 and −3, the metastable (−2/−3) lies 0.41 eV above the valence-band top, the metastable (+3/+2) lies 0.34 eV below the conduction-band bottom and the metastable (+1/0) lies 0.26 eV below the conduction-band bottom. A carrier in a wide orbital is counted from its band edge there, and moves with it from r²SCAN to HSE06. The energy of so spread a hole depends on the cell. At its one k-point, the perfect crystal's highest filled level lies 0.01 eV below the valence-band top.", "A separate search, for the crystal's doping limits, found this defect lower, with a formation energy at the valence-band top of 7.87 eV at a charge of −5, though perhaps on another site. So a stable charge or a level may be missing or wrong here.", "The level (+3/+1) lies inside r²SCAN's own valence band, and would leave the gap if it moved with that edge to HSE06's. The level (+3/+1) lies so near the valence-band top that the charge +3 may not be stable. Only the nearest neighbours are listed, so longer bonds may be left out.", "The remaining notes are on the crystal's structure and ground state.", "At its size, the gap in r²SCAN is typically 20 to 40% too narrow, by our tests, and can be under half the real one."], "on_the_method": {"known_error": "This sort of defect wasn't checked systematically, but donors' levels deeper than 0.1 eV were 0.4 eV from measured ones on average, and anion vacancies' 0.6 eV; formation energies were 0.5 eV off for Schottky and Frenkel pairs, nearly all in halides, and a like calculation of neutral oxygen vacancies was 0.8 eV off."}}, "run_times": {"this_property": ["Our DFT code, r²SCAN single point (50 atoms, 16 k-points): 26 s on 16 vCPUs (Intel Xeon).", "Our DFT code, HSE06 single point with band energies (50 atoms, 8 k-points, bands at 6 k-points): 12 min on 32 vCPUs (Intel Xeon).", "Our DFT code, r²SCAN single point with band energies (50 atoms, 30 k-points, bands at 4 k-points): 21 s on 16 vCPUs (AMD EPYC).", "Our DFT code, r²SCAN DFPT Γ-point phonons, permittivity and Born charges with their ground state (50 atoms, 30 k-points, further k-points of its own for the field's response): 12 min on 16 vCPUs (AMD EPYC).", "pydefect, finite-size charge corrections, 25 runs: 2 to 4 s each on 4 vCPUs, summing to 57 s.", "Its runs, timed or not, include those on the perfect crystal, and any on an element, but not those behind its hull of competing phases."]}}